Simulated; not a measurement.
{"formula": "KAuSe", "space_group": "Cmcm", "property": "point defect", "of": {"defect": "N on Se's site"}, "method": {"name": "r²SCAN+rVV10 supercell at one k-point, searched from several starting structures in PBEsol, corrected for its size, and set against HSE06's band edges", "program": "VASP 6.6.1, with our DFT code for the band edges and the permittivity, our DFT code for the search for higher spins, and pydefect 0.10.1 for the correction", "known_error": "Twenty-four acceptors' levels were 0.26 eV from measured ones on average, and mostly too deep; formation energies were 0.5 eV off for Schottky and Frenkel pairs, nearly all in halides, and a like calculation of neutral oxygen vacancies was 0.8 eV off."}, "notes": ["Charges from +1 to −1 were calculated, in a supercell of 48 atoms whose images lie 12.3 Å apart. There, at one mean-value k-point, away from Γ, VASP relaxed eight defect structures with PBEsol, and then, with r²SCAN+rVV10, the best at each charge that the defect held. A relaxation stops, often at its first step in the second functional, once it is predicted to gain under 4 meV more in the first or 8 meV in the second, and that gain is counted. One that runs out of steps may have up to 50 meV left. The size correction (after Kumagai and Oba) uses a static permittivity of 5.5 to 10.7 by axis.", "N₂ is taken as no richer than at 1000 K and 1 bar, and all else is at 0 K.", "The remaining notes are on the crystal's structure and ground state.", "The gap in r²SCAN+rVV10 is typically 20 to 30% too narrow, by our tests.", "With spin–orbit coupling a gap in r²SCAN+rVV10 is usually too narrow, so it needn't be nearer the real one than the gap without."], "caution": "Some of these results are doubtful; see the notes after them.", "structure": {"cell": {"a": 6.413, "b": 8.099, "c": 6.593}, "sites": [["K", "4c", 0, 0.3641, 0.25], ["Au", "4a", 0, 0, 0], ["Se", "4c", 0, 0.7785, 0.25]], "relaxed_in": "r²SCAN+rVV10", "starting_structure": "a measured one from the Crystallography Open Database"}, "values": {"host_band_gap_eV": 2.74, "stable_charges": null, "transition_levels": [{"charges": "0/-1", "above_valence_band_eV": 1.64, "below_conduction_band_eV": 1.1}], "formation_energy_with_fermi_level_at_valence_band_top_eV": {"0": 3.71, "-1": 5.34}, "formation_energy_with_fermi_level_in_mid_gap_eV": 3.71, "growth_for_these_energies": {"favours_the_defect": "most", "chemical_potentials_from_elements_at_0_K_eV": {"N": -1.03, "Se": -0.66}, "in_equilibrium_with": ["elemental Au", "N₂ gas at 1000 K and 1 bar", "solid K₃AuSe₂ from the Materials Project"]}, "unpaired_electrons": {"0": 1, "-1": 0}, "capture_of_a_carrier": {"charge_before": -1, "captures": "hole", "zero_phonon_line_eV": 1.64, "relaxation_energy_eV": 0.29, "mean_phonon_energy_meV": 19, "huang_rhys_factor": null, "classical_barrier_to_nonradiative_capture_eV": null, "emission_peak_if_radiative_eV": 1.35, "emission_width_at_300_K_eV": 0.29}}, "ground_state": {"method": "r²SCAN+rVV10", "program": "our DFT code", "energy_above_hull_meV_per_atom": 0, "magnetic_order": "none"}, "notes_on_the_results": {"notes": ["Aligned by the mean electrostatic potential, HSE06's valence-band top lies 0.38 eV below r²SCAN+rVV10's, and its conduction-band bottom 0.18 eV above r²SCAN+rVV10's, whose gap is 2.18 eV with the supercell's settings. These values leave out spin–orbit coupling, which narrows the ground state's gap by 0.12 eV. Unless it is said below, a deep level stays put while those edges move, so its depth changes by that edge's shift.", "It isn't known whether the defect can turn positive.", "At a charge of −1, it has 2 Au at 2.03 Å and 3 K at 2.92 to 3.24 Å, where Se had 2 Au at 2.44 Å and 3 K at 3.28 to 3.36 Å, and lies 0.3 Å off the site. At a charge of 0, with one unpaired electron and 68% of the atoms' spin on one N, it has 2 Au at 2.00 Å and 2 K at 2.99 to 3.02 Å, where Se had 2 Au at 2.44 Å and 3 K at 3.28 to 3.36 Å (of which 1 K is now 3.65 Å away), and lies 0.5 Å off the site.", "Where a closed shell's last filled and first empty orbitals lay close in energy and were at least partly localised, our DFT code relaxed it in r²SCAN+rVV10 both without spin and as a triplet. For the charge of +1, where they lay 0.13 eV apart, the triplet puts a hole into the valence band, and so isn't counted as a state of the defect; its total energy is 0.11 eV lower than the closed shell's. With the true, wider gap the defect might hold such a triplet, so the spin at +1 is unsure in r²SCAN+rVV10. No state with opposed spins and no net moment was sought.", "At a charge of −1 the defect can capture a hole from the valence-band top, which frees 1.64 eV. The atoms then move, by 4.1 amu^½ Å in mass-weighted distance, and give 0.29 eV to phonons, so the emission peaks at 1.35 eV. Of that relaxation, 0.15 eV is the correction for the cell's size, mostly for the ions' polarisation beyond it. The motion and its forces are only those within the cell. By the forces that set off that motion, the phonons' mean energy is 19 meV. That makes the band 0.18 eV wide at half its height in the cold, and 0.29 eV at 300 K. The classical barrier to capture and the Huang–Rhys factor are too sensitive to the small forces that were left on the initial structure to be given. Any error in HSE06's gap passes into these energies. Stiff modes rule the phonons' mean energy, so a Huang–Rhys factor made from it would be a lower bound. In our tests in GaN, this method's emission peaks were 0.15 to 0.9 eV too low.", "At a charge of +1 at least one starting structure didn't settle, or rearranged the whole cell, and is left out.", "This method gives each carrier all of its band edge's move from r²SCAN to HSE06, or none of it, though a carrier may really take a part. Carriers that several atoms near the defect share are given none, which may leave the calculated state too low at a charge of +1. So the energy at a charge of +1 turns on that, and isn't settled.", "Only the nearest neighbours are listed, so longer bonds may be left out. HSE06 often makes so wide a gap too narrow, by a few tenths of an eV or, in the widest, by over 2 eV, so levels may lie further from one edge or both than is given, and one just inside the true gap may be missed. The edges' error also passes into the formation energies of charged states, and of those with a shallow or localised carrier.", "With two or more holes, this defect may have a lower structure than the search found, since the atoms around it can then bond or move in more ways than were tried. So the values that this is likeliest to change aren't given, and the others are for the structures that were found."]}, "run_times": {"this_property": ["Our DFT code, r²SCAN single point, 2 runs (6 atoms): 7 s (60 k-points) and 9 s (216 k-points) on 4 vCPUs (AMD EPYC).", "Our DFT code, r²SCAN single point with band energies, 3 runs (6 atoms, 60 k-points): from 7 s (bands at 16 k-points) to 11 s (bands at 76 k-points) on 4 vCPUs (AMD EPYC), summing to 26 s.", "Our DFT code, HSE06 single point with band energies (6 atoms, 64 k-points, bands at 3 k-points): 45 s on 16 vCPUs (AMD EPYC).", "Our DFT code, r²SCAN single point with band energies (6 atoms, 180 k-points, bands at 4 k-points): 11 s on 4 vCPUs (AMD EPYC).", "Our DFT code, r²SCAN DFPT Γ-point phonons, permittivity and Born charges with their ground state (6 atoms, 108 k-points, further k-points of its own for the field's response): 31 s on 16 vCPUs (AMD EPYC).", "pydefect, finite-size charge corrections, 9 runs: 2 to 3 s each on 4 vCPUs, summing to 20 s.", "Our DFT code, r²SCAN+rVV10 relaxation of a supercell's atoms, to compare its spins, 2 runs (48 atoms, 1 k-point): 75 s (2 steps) and 9.2 min (spin-polarised, 4 steps) on 4 vCPUs (Intel Xeon).", "Its runs, timed or not, include those on the perfect crystal, and any on an element, but not those behind its hull of competing phases."]}}